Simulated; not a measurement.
{"formula": "Sr2CuGaO3S", "space_group": "P4/nmm", "property": "spin–orbit splittings at the band edges", "method": {"name": "r²SCAN with spin–orbit coupling", "program": "dft", "known_error": "In our tests on 11 semiconductors with no atom heavier than tellurium, r²SCAN's split-off energies were typically 5% under the measured ones (in Carrier and Wei, arXiv:cond-mat/0403409), while its gaps are usually too narrow, and its spin splittings have had only one test against measurement (Sakano et al., arXiv:1205.3005)."}, "notes": ["The bands, and so the gap, were made self-consistent with spin–orbit coupling, with no atom moved.", "The crystal has an inversion, which with time reversal keeps every level twofold, so no band's spins are split.", "The remaining notes are on the crystal's structure and ground state.", "r²SCAN puts Cu's and Ag's filled d levels too high, so such a compound's gap is typically 0.8 to 1.5 eV too narrow, and can close."], "values": {"r²SCAN_gap_without_the_coupling_eV": 1.19, "r²SCAN_gap_with_the_coupling_eV": 1.18, "valence_top_at": "Γ", "conduction_bottom_at": "Γ", "valence_spin_splitting_meV": 0, "valence_spin_splitting_coefficient_α_eV_Å": 0, "conduction_spin_splitting_meV": 0, "conduction_spin_splitting_coefficient_α_eV_Å": 0}, "measured": ["Measured: band gap 2.43 eV (powder, diffuse reflectance)."], "structure": {"origin_choice": 2, "cell": {"a": 3.858, "c": 15.746}, "sites": [["Sr", "2c", 0.25, 0.25, 0.1843], ["Sr", "2c", 0.25, 0.25, 0.4134], ["Cu", "2a", 0.75, 0.25, 0], ["Ga", "2c", 0.25, 0.25, 0.6884], ["O", "2c", 0.25, 0.25, 0.5693], ["O", "4f", 0.75, 0.25, 0.2884], ["S", "2c", 0.25, 0.25, 0.9099]], "relaxed_in": "r²SCAN", "starting_structure": "a calculated one from the Materials Project"}, "ground_state": {"method": "r²SCAN", "program": "dft", "energy_above_hull_meV_per_atom": 15, "magnetic_order": "none"}, "notes_on_the_results": {"notes": ["Without the coupling, neither edge is a threefold level that lies clear of the other bands, so no split-off energy is given."]}, "run_times": {"this_property": ["r²SCAN+SOC single point with band energies (16 atoms, 36 k-points, with a search for the band edges): 77 s on 16 vCPUs (AMD EPYC)."]}}